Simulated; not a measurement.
{"formula": "Na3Y3NpS8", "space_group": "R-3m", "property": "magnetic ground state among collinear orders", "method": {"name": "r²SCAN", "program": "dft", "known_error": "On compounds of Ce, Yb and the actinides in our tests, it told rightly whether a magnet has a net moment or is an antiferromagnet in 29 of 41, and gave moments to 30 of 43 that have no magnetic order."}, "notes": ["The moments are spins alone, and a site's is that within a sphere whose radius is about 0.4 of its atom's shortest bond.", "The values with spin–orbit coupling rest on a further run, with no atom moved and the spins started along c. All the others leave it out. A small change in an actinide's spin doesn't show that the coupling matters little.", "A partly filled 5f shell has several states in r²SCAN, and a calculation can end in one that is up to 0.1 eV per atom above the lowest, with another gap and another ranking of the magnetic orders.", "The moments on neptunium are the spins alone, without the orbital moment, which opposes the spin and is usually as large or larger. The real moments on neptunium, and their order, may be quite different, or they may vanish.", "r²SCAN puts the filled 5f levels of neptunium too high and the empty ones too low, so the real gap may be much wider than r²SCAN's.", "With spin–orbit coupling a gap in r²SCAN is usually too narrow, so it needn't be nearer the real one than the gap without."], "caution": "Some of these results are doubtful; see the notes after them.", "values": {"magnetic_order": "antiferromagnetic", "kind_of_order_is_decided_in_this_method": true, "net_moment_μB_per_formula_unit": 0.0, "site_moments_μB": {"Np": [2.93, -2.93]}, "with_spin_orbit": {"sizes_of_spin_moments_μB": {"Np": 2.77}}, "without_it_on_the_same_k_points": {"sizes_of_spin_moments_μB": {"Np": 2.93}}, "list_of_orders": [{"order": "the ground state's order (spins opposed in 2/3 of the Np–Np pairs at 7.96 Å and 2/3 at 8.08 Å)", "energy_meV_per_magnetic_atom": -421}, {"order": "spins opposed in 2/3 of the Np–Np pairs at 7.96 Å and 1/3 at 8.08 Å", "energy_meV_per_magnetic_atom": -421}, {"order": "parallel spins", "energy_meV_per_magnetic_atom": 0}, {"order": "spins opposed in none of the Np–Np pairs at 7.96 Å and all at 8.08 Å", "energy_meV_per_magnetic_atom": 0.1}]}, "structure": {"cell": {"a": 7.976, "c": 19.901}, "sites": [["Na", "9d", 0.5, 0, 0.5], ["Y", "9e", 0.5, 0, 0], ["Np", "3a", 0, 0, 0], ["S", "6c", 0, 0, 0.2574], ["S", "18h", 0.164, 0.836, 0.0741]], "relaxed_in": "r²SCAN", "starting_structure": "a calculated one from the Alexandria database"}, "ground_state": {"method": "r²SCAN", "program": "dft", "energy_above_hull_meV_per_atom": 14}, "notes_on_the_results": {"notes": ["By their coarse meshes of k-points, the list's energies can be several meV off.", "Spins are opposed in 2/3 of the Np–Np pairs at 7.98 Å and in 2/3 at 8.08 Å. The spins form alternating (012) layers, 5.7 Å apart. With its spins parallel, the net moment is 3.00 μB per formula unit, which counts the spin outside the spheres too.", "This is the lowest state found from seven collinear starts. The list's distances and energies, per Np, are from rougher runs with fewer k-points, on the structure relaxed from parallel spins. With the two compared states relaxed and with the full k-points, this state lies 0.7 meV per Np below parallel spins. The list leaves out the state without moments, which lies at +1774. In the list, the states at 0 and +0.1 are metals.", "The starting structure's symmetry leaves electrons in a partly filled degenerate level, which this order's lower symmetry splits. Parallel spins weren't found with the same distortion, so the small difference between the two may hold more than a coupling of the spins.", "Spin–orbit coupling, which the search of orders leaves out, splits an f shell's levels by itself, so the real crystal may gain nothing by distorting.", "The list's differences are far larger than the final runs', so its states probably have other fillings of the orbitals, and those differences aren't couplings of the spins."]}}